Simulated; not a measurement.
{"formula": "Rb2HgSnBr6", "space_group": "R-3", "property": "spin–orbit splittings at the band edges", "method": {"name": "r²SCAN with spin–orbit coupling", "program": "dft", "known_error": "In our tests on 11 semiconductors with no atom heavier than tellurium, r²SCAN's split-off energies were typically 5% under the measured ones (in Carrier and Wei, arXiv:cond-mat/0403409), while its gaps are usually too narrow, and its spin splittings have had only one test against measurement (Sakano et al., arXiv:1205.3005)."}, "notes": ["The bands, and so the gap, were made self-consistent with spin–orbit coupling, with no atom moved.", "The crystal has an inversion, which with time reversal keeps every level twofold, so no band's spins are split.", "Coordinates of k are in the reciprocal axes of the conventional cell."], "caution": "The crystal's structure or ground state is in some doubt; see the notes after the results.", "structure": {"cell": {"a": 8.012, "c": 18.754}, "sites": [["Rb", "6c", 0, 0, 0.246], ["Hg", "3a", 0, 0, 0], ["Sn", "3b", 0, 0, 0.5], ["Br", "18f", 0.0069, 0.4335, 0.7494]], "relaxed_in": "r²SCAN+rVV10", "starting_structure": "a calculated one from the Open Quantum Materials Database"}, "values": {"r²SCAN_gap_without_the_coupling_eV": 0.66, "r²SCAN_gap_with_the_coupling_eV": 0.64, "valence_top_at": "zone-boundary point k = (0, 0.5, 1)", "conduction_bottom_at": "zone-boundary point k = (0.5, 0, 0.5)", "valence_spin_splitting_meV": 0, "valence_spin_splitting_coefficient_α_eV_Å": 0, "conduction_spin_splitting_meV": 0, "conduction_spin_splitting_coefficient_α_eV_Å": 0}, "ground_state": {"method": "r²SCAN+rVV10", "program": "dft", "energy_above_hull_meV_per_atom": 53, "magnetic_order": "none"}, "notes_on_the_results": {"notes": ["Without the coupling, neither edge is a threefold level that lies clear of the other bands, so no split-off energy is given.", "The remaining notes are on the crystal's structure and ground state.", "At its size, the gap in r²SCAN+rVV10 is typically 20 to 40% too narrow, by our tests, and can be under half the real one."]}, "run_times": {"this_property": ["r²SCAN single point, 2 runs (10 atoms): 7 s (3×3×3 k-mesh) and 17 s (5×5×5 k-mesh) on 4 vCPUs (Intel Xeon).", "r²SCAN single point with band energies, 2 runs (10 atoms, 4×4×4 k-mesh): 10 s (bands at 79 k-points) and 13 s (bands at 82 k-points) on 16 vCPUs (Intel Xeon).", "r²SCAN single point with band energies, 2 runs (10 atoms, 4×4×4 k-mesh): 13 s (bands at 15 k-points) and 31 s (bands at 45 k-points) on 4 vCPUs (Intel Xeon).", "r²SCAN+SOC single point with band energies (10 atoms, 50 k-points, with a search for the band edges over many further k-points): 14 s on 16 vCPUs (Intel Xeon).", "Together these used 14 vCPU-minutes."]}}